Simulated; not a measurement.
{"formula": "C10H12N2", "space_group": "P2_1/c", "property": "spin–orbit splittings at the band edges", "method": {"name": "r²SCAN with spin–orbit coupling", "program": "dft", "known_error": "In our tests on 11 semiconductors with no atom heavier than tellurium, r²SCAN's split-off energies were typically 5% under the measured ones (in Carrier and Wei, arXiv:cond-mat/0403409), while its gaps are usually too narrow, and its spin splittings have had only one test against measurement (Sakano et al., arXiv:1205.3005)."}, "notes": ["The bands, and so the gap, were made self-consistent with spin–orbit coupling, with no atom moved.", "The crystal has an inversion, which with time reversal keeps every level twofold, so no band's spins are split.", "The remaining notes are on the crystal's structure and ground state.", "In a crystal of molecules, the gap in r²SCAN+rVV10 was typically 35 to 45% narrower than by G₀W₀ in our tests."], "values": {"r²SCAN_gap_without_the_coupling_eV": 4.25, "r²SCAN_gap_with_the_coupling_eV": 4.25, "valence_top_at": "Γ", "conduction_bottom_at": "Γ", "valence_spin_splitting_meV": 0, "valence_spin_splitting_coefficient_α_eV_Å": 0, "conduction_spin_splitting_meV": 0, "conduction_spin_splitting_coefficient_α_eV_Å": 0}, "structure": {"cell": {"a": 4.99, "b": 7.231, "c": 11.174, "beta": 96.61}, "sites": [["C", "4e", 0.1362, 0.0794, 0.1491], ["C", "4e", 0.0974, 0.1068, 0.2719], ["C", "4e", 0.2984, 0.0108, 0.3417], ["C", "4e", 0.3613, 0.5314, 0.6478], ["C", "4e", 0.3512, 0.5124, 0.9748], ["H", "4e", 0.059, 0.6881, 0.1941], ["H", "4e", 0.0129, 0.1322, 0.0709], ["H", "4e", 0.2265, 0.0878, 0.5164], ["H", "4e", 0.2847, 0.6492, 1.002], ["H", "4e", 0.4631, 0.5847, 0.5751], ["H", "4e", 0.3844, 0.156, 0.7121], ["N", "4e", 0.4553, 0.572, 0.7643]], "relaxed_in": "r²SCAN+rVV10", "starting_structure": "a measured one from the Crystallography Open Database"}, "ground_state": {"method": "r²SCAN+rVV10", "program": "dft", "energy_above_hull_meV_per_atom": 151, "magnetic_order": "none"}, "notes_on_the_results": {"notes": ["Without the coupling, neither edge is a threefold level that lies clear of the other bands, so no split-off energy is given.", "The remaining notes are on the crystal's structure and ground state.", "Its volume ends 10% smaller than in the measured structure from which it began. The calculation leaves out thermal and zero-point expansion."]}, "run_times": {"this_property": ["r²SCAN single point, 2 runs (48 atoms): 5 s (30 k-points) and 22 s (108 k-points) on 16 vCPUs (Intel Xeon).", "r²SCAN single point with band energies, 2 runs (48 atoms, 30 k-points): 7 s (bands at 5 k-points) and 14 s (bands at 80 k-points) on 16 vCPUs (Intel Xeon).", "r²SCAN+SOC single point with band energies (48 atoms, 30 k-points, with a search for the band edges over many further k-points): 25 s on 16 vCPUs (Intel Xeon).", "Together these used 19 vCPU-minutes."]}}